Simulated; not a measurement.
{"formula": "Cu2Al2Te3S", "space_group": "C2", "property": "point defect", "of": {"defect": "Te on S's site"}, "method": {"name": "r²SCAN+rVV10 supercell at one k-point, searched from several starting structures in PBEsol, corrected for its size, and set against HSE06's band edges", "program": "VASP 6.6.1, with our DFT code for the band edges and the permittivity, and pydefect 0.10.1 for the correction", "known_error": "This sort of defect wasn't checked systematically, but donors' levels deeper than 0.1 eV were 0.4 eV from measured ones on average, and anion vacancies' 0.6 eV; formation energies were 0.5 eV off for Schottky and Frenkel pairs, nearly all in halides, and a like calculation of neutral oxygen vacancies was 0.8 eV off."}, "notes": ["Charges from +2 to −2 were calculated, in a supercell of 48 atoms whose images lie 10.9 Å apart. There, at one mean-value k-point, away from Γ, VASP relaxed 16 defect structures with PBEsol, and then, with r²SCAN+rVV10, the best at each charge that the defect held. A relaxation stops, often at its first step in the second functional, once it is predicted to gain under 4 meV more in the first or 8 meV in the second, and that gain is counted. One that runs out of steps may have up to 50 meV left. The size correction (after Kumagai and Oba) uses a static permittivity of 9.6 to 10.1 by axis.", "An electron that might trap itself beside it wasn't sought. Only the nearest neighbours are listed, so longer bonds may be left out.", "The remaining notes are on the crystal's structure and ground state.", "r²SCAN+rVV10 puts Cu's and Ag's filled d levels too high, so such a compound's gap is typically 0.6 to 1.1 eV too narrow, and can close."], "caution": "Some of these results are doubtful; see the notes after them.", "structure": {"cell": {"a": 12.879, "b": 5.823, "c": 5.836, "beta": 116.21}, "sites": [["Cu", "4c", 0.1137, 0, 0.8369], ["Al", "4c", 0.1178, 0.4522, 0.387], ["Te", "2a", 0, 0.7277, 0], ["Te", "4c", 0.2496, 0.7212, 0.7611], ["S", "2b", 0, 0.229, 0.5]], "relaxed_in": "r²SCAN+rVV10", "starting_structure": "a calculated one from the Open Quantum Materials Database"}, "values": {"host_band_gap_eV": 2.06, "stable_charges": [0], "transition_levels": [], "formation_energy_with_fermi_level_at_valence_band_top_eV": {"0": -0.05, "-1": 2.39, "-2": 4.47}, "formation_energy_with_fermi_level_in_mid_gap_eV": -0.05, "growth_for_these_energies": {"favours_the_defect": "most", "chemical_potentials_from_elements_at_0_K_eV": {"Te": -0.19, "S": -1.34}, "in_equilibrium_with": ["the phases into which the crystal would decompose, in its place", "elemental Cu", "solid Cu₇Te₄ from OQMD", "solid CuAl₅S₈ from the Materials Project", "solid CuAlTe₂ from the Materials Project"]}}, "ground_state": {"method": "r²SCAN+rVV10", "program": "our DFT code", "energy_above_hull_meV_per_atom": 33, "magnetic_order": "none"}, "notes_on_the_results": {"notes": ["Aligned by the mean electrostatic potential, HSE06's valence-band top lies 0.55 eV below r²SCAN+rVV10's, and its conduction-band bottom 0.09 eV above r²SCAN+rVV10's, whose gap is 1.42 eV with the supercell's settings. These values leave out spin–orbit coupling, which narrows the ground state's gap by 0.07 eV. Unless it is said below, a deep level stays put while those edges move, so its depth changes by that edge's shift.", "The defect is neutral at every Fermi level, with no level in the gap. No negative state was found to be stable in the gap (though the crossing (0/−1) lies only 0.38 eV inside the conduction band).", "At a charge of 0, it has 2 Cu at 2.54 Å and 2 Al at 2.59 Å, where S had 2 Cu at 2.29 Å and 2 Al at 2.30 Å.", "At a charge of −2 it or the atoms near it can rearrange, but the best such structure that was found misses being stable by 0.40 eV where it comes nearest: it has 2 Cu at 2.55 Å and 2 Al at 2.60 Å, where S had 2 Cu at 2.29 Å and 2 Al at 2.30 Å.", "These energies put the crystal 33 meV per atom above its competing phases of other formulas, so it is taken as level with them, which narrows the chemical potentials' range or fixes them.", "When neutral it costs about nothing, so it mixes freely with the host."]}, "run_times": {"this_property": ["Our DFT code, r²SCAN single point, 2 runs (8 atoms): 8 s (48 k-points) and 55 s (200 k-points) on 4 vCPUs.", "Our DFT code, r²SCAN single point with band energies, 3 runs (8 atoms): from 7 s (48 k-points, bands at 20 k-points) to 31 s (48 k-points, bands at 106 k-points) on 4 vCPUs, summing to 51 s.", "Our DFT code, HSE06 single point with band energies (8 atoms, 75 k-points, bands at 3 k-points): 91 s on 16 vCPUs (AMD EPYC).", "Our DFT code, r²SCAN DFPT Γ-point phonons, permittivity and Born charges with their ground state (8 atoms, 128 k-points, further k-points of its own for the field's response): 1.9 min on 16 vCPUs (AMD EPYC).", "pydefect, finite-size charge corrections, 15 runs: 2 to 3 s each on 4 vCPUs (AMD EPYC), summing to 37 s.", "Its runs, timed or not, include those on the perfect crystal, and any on an element, but not those behind its hull of competing phases."]}}